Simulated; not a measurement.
{"formula": "SrCuO2", "space_group": "P4/mmm", "property": "vacancy", "of": {"defect": "Cu vacancy", "charge": 0}, "method": {"name": "r²SCAN supercell, relaxed in a fixed cell", "program": "dft", "known_error": "In 25 pure metals the vacancy's energy was 0.3 eV from the measured one on average and up to 1.1 eV off; no alloy or metallic compound was checked, and of magnetic compounds only two oxides, whose O vacancies were 0.3 and 0.9 eV too high."}, "notes": ["It is in an antiferromagnetic supercell of 80 atoms that repeats every 11.1 Å.", "In the compound the chemical potential of Cu is at most its element's, and wherever it is lower, the vacancy costs less by as much.", "The remaining notes are on the crystal's structure and ground state.", "Without a U, r²SCAN can turn an insulating oxide or halide with moments into a metal.", "r²SCAN can give a metal moments that are too large, or that the real one lacks, and can choose the wrong order."], "structure": {"cell": {"a": 3.909, "c": 3.445}, "sites": [["Sr", "1a", 0, 0, 0], ["Cu", "1d", 0.5, 0.5, 0.5], ["O", "2e", 0, 0.5, 0.5]], "relaxed_in": "r²SCAN", "starting_structure": "a calculated one from the Open Quantum Materials Database"}, "values": {"formation_energy_with_its_atom_put_in_its_element_eV": 1.61, "the_same_with_no_atom_moved_eV": 2.89, "element_as": "fcc Cu (space group Fm-3m)", "change_of_net_moment_muB": 0.4}, "ground_state": {"method": "r²SCAN", "program": "dft", "energy_above_hull_meV_per_atom": 9, "magnetic_order": "antiferromagnetic"}, "notes_on_the_results": {"notes": ["Relaxing moves the nearest atoms: 4 O by 0.22 Å outwards on average.", "A learned potential (PET-OMat) gave DFT its first guess, and found no other low minimum by pushing the atoms around this vacancy.", "The remaining notes are on the crystal's structure and ground state.", "The crystal lies 9 meV per atom above another structure of this formula, one from the Materials Project in space group Cmcm."]}, "run_times": {"this_property": ["The learned potential PET-OMat, relaxations of a supercell with a vacancy (79 atoms, 1 defect position): 51 s on 16 vCPUs (Intel Xeon).", "r²SCAN relaxation in a fixed cell, 2 runs (16 k-points, spin-polarised, 5 steps): 84 s (79 atoms) and 90 s (80 atoms) on 16 vCPUs (AMD EPYC).", "r²SCAN single point, 3 runs (spin-polarised): from 74 s (79 atoms, 16 k-points) to 9.0 min (79 atoms, 192 k-points) on 16 vCPUs (AMD EPYC), summing to 14 min.", "r²SCAN single point (16 atoms, 80 k-points, spin-polarised): 27 s on 4 vCPUs (AMD EPYC).", "Together these used 4.8 vCPU-hours.", "Its runs, timed or not, include those on the perfect crystal, but not any shared ones behind its element's energy."]}}